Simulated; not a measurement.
{"formula": "IrSb3", "space_group": "Im-3", "property": "relaxed structure and ground state", "method": {"name": "LAK", "program": "VASP 6.6.1", "in_general": "The crystal is relaxed with density functional theory in VASP, a plane-wave PAW code, using LAK, a meta-GGA functional, with spin. DFT starts from a learned potential's guess (PET-MAD or PET-OMat) where that lies near the starting structure, and from the starting structure too where the guess goes far. A few collinear magnetic orders are tried wherever a moment survives, and the relaxation keeps the starting symmetry unless such an order lowers it. All this is at 0 K, for perfectly ordered crystals, without zero-point energy, spin–orbit coupling, a Hubbard U or long-range dispersion forces. VASP gives the energies, forces and stresses, and our own optimiser moves the atoms and the cell, with the stress corrected for the finite cutoff."}, "structure": {"cell": {"a": 9.475}, "sites": [["Ir", "8c", 0.25, 0.25, 0.25], ["Sb", "24g", 0, 0.1534, 0.3394]], "relaxed_in": "LAK", "starting_structure": "a measured one from the Crystallography Open Database", "before_relaxation": {"space_group": "Im-3", "cell": {"a": 9.249}, "sites": [["Ir", "8c", 0.25, 0.25, 0.25], ["Sb", "24g", 0, 0.157, 0.343]]}}, "values": {"volume_Å3_per_atom": 26.58, "density_g_per_cm3": 8.71, "formation_energy_eV_per_atom": -0.39, "band_gap_eV": 0.22, "least_direct_gap_eV": 0.22, "magnetic_order": "none"}, "measured": ["Measured at an unlisted temperature: a = 9.249 Å (Kjekshus and Pedersen, Acta Crystallographica 14, 1065, 1961; COD 2310426). The relaxed volume is 7.5% larger. In the measured cell, the relaxed fractional coordinates put every atom within 0.05 Å of its measured place."], "notes_on_the_results": {"notes": ["Relaxed IrSb₃: space group Im-3, 16 atoms in the primitive cell, 26.58 Å³ per atom, 8.71 g/cm³", "Neighbours: Ir has 6 Sb at 2.68 Å [octahedron, angles 85 to 95°]. Sb has 2 Ir at 2.68 Å and 2 Sb at 2.91 and 3.04 Å.", "Formation energy: −0.390 eV per atom, from fcc Ir (space group Fm-3m) and rhombohedral Sb (space group R-3m).", "Magnetism: no moments survive from a start with parallel spins.", "Band gap (LAK): 0.22 eV, direct, at Γ."]}, "run_times": {"this_calculation": ["VASP, LAK single point, 2 runs (16 atoms): 7.1 min (3×3×3 k-mesh, spin-polarised, light settings) and 9.4 min (4×4×4 k-mesh) on 4 vCPUs (Intel Xeon).", "The learned potential PET-OMat, finite-difference Hessian to precondition DFT's relaxation (16 atoms): 10 s on 4 vCPUs (AMD EPYC).", "VASP, LAK relaxation (16 atoms, 3×3×3 k-mesh, 4 steps): 8.7 min on 16 vCPUs (AMD EPYC).", "VASP, LAK single point with band energies (16 atoms, 4×4×4 k-mesh, bands at 27 k-points): 9.3 min on 16 vCPUs (Intel Xeon).", "Together these used 5.9 vCPU-hours."]}}